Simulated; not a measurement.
{"formula": "BaSr2CaSe4", "space_group": "P2/m", "property": "large polarons", "method": {"name": "r²SCAN+rVV10, by Fröhlich's model and Feynman's solution of it, from the band masses, the Born charges and the vibrations at Γ, with the response to a field in r²SCAN", "program": "dft", "known_error": "In our tests on six simple semiconductors and halides, the electrons' coupling lay within 20% of the value that follows from measurements in five (listed by Devreese, arXiv:cond-mat/0004497) and was half of it in CuCl (whose measured phonon we took from memory), and holes, edges of d or f bands and compounds of Pb, Bi or Po weren't tested."}, "notes": ["Spin–orbit coupling is left out. Where an edge is made of the levels of Se, other than s levels, it can change that carrier's mass severalfold, and the other values change with the mass.", "Masses are in electron masses, at the polar phonons' energy from each band edge, and α is the Fröhlich coupling. The model leaves out short-range forces, which can trap a carrier whatever its α.", "Here k is in the reciprocal vectors of the cell that is given.", "The remaining notes are on the crystal's structure and ground state.", "The gap in r²SCAN+rVV10 is typically 20 to 30% too narrow, by our tests."], "structure": {"cell": {"a": 7.671, "b": 4.43, "c": 7.68, "beta": 109.43}, "sites": [["Ba", "1a", 0, 0, 0], ["Sr", "1e", 0.5, 0.5, 0], ["Sr", "1g", 0.5, 0, 0.5], ["Ca", "1f", 0, 0.5, 0.5], ["Se", "2m", 0.2462, 0, 0.737], ["Se", "2n", 0.2553, 0.5, 0.2639]], "relaxed_in": "r²SCAN+rVV10", "starting_structure": "a calculated one from the Alexandria database"}, "values": {"electron_frohlich_coupling": null, "electron_polaron_binding_meV": null, "electron_polaron_mass_m_e": null, "hole_frohlich_coupling": 2.31, "hole_polaron_binding_meV": 59, "hole_polaron_mass_m_e": 1.2, "mean_longitudinal_polar_phonon_meV": 25}, "ground_state": {"method": "r²SCAN+rVV10", "program": "dft", "energy_above_hull_meV_per_atom": 40, "magnetic_order": "none"}, "notes_on_the_results": {"notes": ["ε∞ is 4.86 and ε₀ is 11.8, and 1/ε∞ − 1/ε₀, as a mean over directions, is 0.121. The longitudinal polar modes that screen most lie between 21 and 27 meV.", "Electrons, at Γ: the conductivity mass is 0.40, and α uses ⟨√m⟩² = 0.44. Summed over the polar modes, α is 1.88, and with a mean phonon of 25 meV the length √(ħ/2mω) is 18.6 Å. The polaron is bound by 48.1 meV, and its mass is 0.60. With the band's anisotropy, the coupling adds to the polaron's mass, to first order, as α = 2.11 would in a round band. By direction and band, the masses run from about 0.29 to 1.3 or more, so one mass stands for them only roughly. None of these numbers for the electrons counts as a value, since in r²SCAN+rVV10 another valley at the zone-boundary point k = (0.5, 0.5, −0.5), or a flat stretch of the band, lies within 0.05 eV of their edge, and the model leaves that out.", "Holes, at Γ: the conductivity mass is 0.77, and α uses ⟨√m⟩² = 0.66, over 3 bands. Summed over the polar modes, α is 2.31, and with a mean phonon of 25 meV the length √(ħ/2mω) is 15.2 Å. The polaron is bound by 59.4 meV, and its mass is 1.2. The bands' mixing, which is left out, would make the polaron heavier. By direction and band, the masses run from about 0.21 to 2.0 or more, so one mass stands for them only roughly. The band is no ellipsoid, and by a rough estimate its warping could change the polaron's mass by a tenth to a fifth.", "Each band within 0.12 eV of an edge is calculated out to 0.4 Å⁻¹ from it, and interpolated smoothly between the calculated directions. The conductivity mass is from the carriers' mean squared speed in those bands, by Boltzmann's weights. Their kT is set to two fifths of the phonons' energy, so that a parabolic band's current would be carried at that energy.", "For the coupling and the range of masses, a band is taken as a parabola in each direction, which understates α and the polaron's mass where it flattens further out. Where it doesn't reach the phonons' energy, the parabola is fitted where it comes nearest to that, and is rough. In the coupling, a split-off band counts by its Boltzmann factor at 300 K, or is left out if it's over 0.04 eV away and flat in some direction. A polaron's mass is the conductivity mass times the factor that Feynman's whole solution gives for the ellipsoid that best fits its band."]}, "run_times": {"this_property": ["r²SCAN+rVV10 finite-difference Γ-point phonons with their ground state (8 atoms, 54 k-points): 92 s on 16 vCPUs (Intel Xeon).", "r²SCAN DFPT permittivity and Born charges with their ground state (8 atoms, 54 k-points, further k-points of its own for the field's response): 23 s on 16 vCPUs (AMD EPYC).", "r²SCAN+rVV10 single point with band energies (8 atoms, 36 k-points, bands at 105 k-points): 14 s on 16 vCPUs (Intel Xeon).", "r²SCAN+rVV10 single point with band energies, 2 runs (8 atoms, 36 k-points, bands at 15 k-points): 11 to 31 s each on 4 vCPUs (Intel Xeon).", "Together these used 37 vCPU-minutes."]}}